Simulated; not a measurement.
{"formula": "Ta5Ni4P4", "space_group": "I4/m", "property": "surface energy and work function", "of": {"face": "(0 0 1)", "termination": "Ta5Ni4P4, with Ta5Ni4P4 at 1.75 Å beneath it as cut"}, "method": {"name": "r²SCAN on a slab", "program": "dft", "known_error": "In our r²SCAN tests, work functions were 0.2 eV too low on average and up to 0.7 (37 faces of 16 crystals), and five elements' mean surface energies within 21% of measurement; compounds' are untested."}, "notes": ["The slab has no spin, so any moment that Ni would take up at the face is left out.", "The surface stress is rough: in our test on one face of a metal, it went from 0.8 to 1.9 N/m with the mesh and the thickness.", "The cut breaks 20.4 Ta–Ta (2.91 to 3.50 Å), 16.4 Ta–P (2.57 to 2.62 Å), 8.2 Ni–Ni (2.63 Å), 8.2 Ni–P (2.19 Å) and 8.2 Ta–Ni (2.79 Å) bonds per nm², for the two new faces together.", "The slab is bare and stoichiometric. A learned potential (PET-OMat) chose its cut and starting positions, from which r²SCAN relaxed it. A reconstruction may have been missed, and no other thickness was tried.", "The values leave out spin–orbit coupling."], "values": {"surface_energy_J_per_m2": 2.6, "work_function_eV": 4.38, "tensile_surface_stress_averaged_over_directions_N_per_m": 3.2, "outer_atoms_move_out_from_slab_middle_A": {"Ni": -0.11, "Ta": -0.18, "P": 0.15}}, "structure": {"cell": {"a": 9.891, "c": 3.502}, "sites": [["Ta", "2a", 0, 0, 0], ["Ta", "8h", 0.3052, 0.3685, 0], ["Ni", "8h", 0.1107, 0.5866, 0], ["P", "8h", 0.0549, 0.2596, 0]], "relaxed_in": "r²SCAN", "starting_structure": "a calculated one from the Materials Project", "slab": {"atoms": 78, "thickness_A": 10.5, "surface_cell": {"a": 9.89, "b": 9.89, "gamma": 90.0}}}, "ground_state": {"method": "r²SCAN", "program": "dft", "energy_above_hull_meV_per_atom": 0, "magnetic_order": "none"}, "run_times": {"this_property": ["The learned potential PET-OMat, first guess at the structure, which DFT may not use (13 atoms): 11 s on 4 vCPUs (Intel Xeon).", "The learned potential PET-OMat, screening and relaxations of candidate slabs, 4 runs (at most 112 atoms): from 28 s (1 face) to 5.4 min (15 faces) on 16 vCPUs, summing to 7.4 min.", "r²SCAN relaxation in a fixed cell (26 atoms, 55 k-points, cell with vacuum, 5 steps): 2.9 min on 4 vCPUs (Intel Xeon Platinum 8488C).", "r²SCAN relaxation in a fixed cell (78 atoms, 16 k-points, cell with vacuum, 6 steps): 72 s on 16 vCPUs (AMD EPYC).", "r²SCAN relaxation in a fixed cell (39 atoms, 44 k-points, cell with vacuum, 6 steps): 4 s on one H100 GPU.", "r²SCAN single point, 5 runs: from 92 s (13 atoms, 1,280 k-points) to 11 min (78 atoms, 36 k-points, cell with vacuum) on 4 vCPUs, summing to 19 min.", "r²SCAN single point (13 atoms, 1,368 k-points): 60 s on 16 vCPUs (AMD EPYC).", "r²SCAN relaxation in a fixed cell (78 atoms, 22 k-points, cell with vacuum, 5 steps): 1.9 min on 16 vCPUs (AMD EPYC).", "r²SCAN single point, 2 runs: 90 s (78 atoms, 48 k-points, cell with vacuum) and 91 s (26 atoms, 672 k-points) on 16 vCPUs (AMD EPYC).", "Together these used 5.4 vCPU-hours and 4 s of an H100.", "These runs were for 4 cuts of its faces together."]}}